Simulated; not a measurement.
{"formula": "Ba4In6O13", "space_group": "Iba2", "property": "lattice thermal conductivity", "of": {"temperature_K": 300}, "method": {"name": "the phonons' Boltzmann equation with three-phonon, four-phonon and isotope scattering, and wave-like tunnelling between branches, on forces from r²SCAN", "program": "The DFT code, phono3py 4.13 and FourPhonon 1.3, with our own scripts for the force constants", "known_error": "In our test of r²SCAN near 300 K on 7 crystals with such strongly damped phonons, it was typically a factor of 1.4 from the measured value, and mostly too low."}, "notes": ["The crystal is taken as perfectly ordered, and any mixing of its elements on one kind of site, as in a solid solution, would usually lower the conductivity, and greatly if their masses differ widely.", "The conductivity is a mean over directions, for the perfect lattice as it is at 0 K, whether or not that survives to this temperature.", "The force constants were fitted to the forces in 70 randomly displaced supercells, with Born charges found by perturbation theory with r²SCAN.", "The strongest bonds set the cubic forces' share, which says little of a loosely held atom.", "The carriers' medians are weighted by the heat that each mode carries, and that of the free path needn't be the product of the other two. These medians follow whichever modes still carry the heat, so more scattering can raise them.", "Branches are counted from the lowest at each wavevector.", "The phonons' mesh has 90 wavevectors, and a listed mode's share of the heat is that of all its equivalent wavevectors together. The modes nearest Γ also stand for the longer waves that the mesh misses, so their shares, and those of the lowest frequencies, depend on the mesh.", "Tunnelling between branches is in the conductivity, and is left out of the shares of the heat and of the medians.", "An element's sites are numbered in the order in which the structure lists them.", "Wavevectors q are in the reciprocal axes of the conventional cell. After ≡ comes the shortest equivalent one.", "The remaining notes are on the crystal's structure and ground state.", "The gap of an oxide of Zn, Cd, In or tetravalent Sn in r²SCAN is often half the real one."], "caution": "Some of these results are doubtful; see the notes after them.", "values": {"conductivity_W_per_m_K": 1.6, "conductivity_by_axis_W_per_m_K": null, "isotopically_pure_conductivity_W_per_m_K": 1.6, "conductivity_in_100_nm_grains_W_per_m_K": 1.3, "frequency_below_which_heat_is_carried_in_100_nm_grains_cm-1": {"50%": 47, "90%": 427}, "percent_of_heat_by_the_lowest_three_branches_in_100_nm_grains": 53, "lattice_thermal_diffusivity_mm2_per_s": 0.72, "isochoric_heat_capacity_MJ_per_m3_K": 2.22, "heat_carriers": {"median_free_path_nm": 20, "median_speed_km_per_s": 2.3, "median_lifetime_ps": 8.3, "percent_of_heat_capacity_that_carries_half_the_heat": 0.27}, "frequency_below_which_heat_is_carried_cm-1": {"50%": 32, "90%": 304}, "percent_of_heat_by_frequency_cm-1": {"0 to 100": 80, "100 to 200": 6, "200 to 300": 4, "300 to 400": 2, "400 to 500": 3, "500 to 600": 3, "over 600": 3}, "percent_of_heat_by_branch": {"1": 28, "2": 31, "3": 6, "4": 2, "5": 5, "6": 2, "7 to 138": 26}, "modes_that_carry_the_most_heat": [{"branch": 1, "at": "q = (0, 1/3, 0)", "equivalent_wavevectors": 2, "frequency_cm-1": 15, "speed_km_per_s": 2.7, "lifetime_ps": 120, "percent_of_heat": 9.4}, {"branch": 2, "at": "q = (0, 1/3, 0)", "equivalent_wavevectors": 2, "frequency_cm-1": 15, "speed_km_per_s": 2.7, "lifetime_ps": 100, "percent_of_heat": 8.3}, {"branch": 2, "at": "q = (1/3, 1/3, 0)", "equivalent_wavevectors": 4, "frequency_cm-1": 28, "speed_km_per_s": 2.5, "lifetime_ps": 22, "percent_of_heat": 5.9}, {"branch": 2, "at": "q = (1/3, 0, 0)", "equivalent_wavevectors": 2, "frequency_cm-1": 26, "speed_km_per_s": 2.6, "lifetime_ps": 25, "percent_of_heat": 4.4}, {"branch": 1, "at": "q = (1/3, 0, 0)", "equivalent_wavevectors": 2, "frequency_cm-1": 24, "speed_km_per_s": 2.4, "lifetime_ps": 27, "percent_of_heat": 4.1}, {"branch": 1, "at": "q = (0, 1/3, 1/5)", "equivalent_wavevectors": 4, "frequency_cm-1": 32, "speed_km_per_s": 2.3, "lifetime_ps": 14, "percent_of_heat": 4.1}, {"branch": 2, "at": "q = (0, 0, 1/5)", "equivalent_wavevectors": 2, "frequency_cm-1": 30, "speed_km_per_s": 2.3, "lifetime_ps": 19, "percent_of_heat": 3.2}, {"branch": 1, "at": "q = (0, 0, 1/5)", "equivalent_wavevectors": 2, "frequency_cm-1": 29, "speed_km_per_s": 2.3, "lifetime_ps": 17, "percent_of_heat": 2.7}], "heat_capacity_weighted_anharmonic_linewidth_percent_of_frequency": 4.2, "cubic_forces_at_classical_thermal_displacements_percent_of_harmonic": 18, "four_phonon_percent_of_heat_carrying_phonons_scattering": 12, "tunnelling_percent_of_conductivity": 39}, "structure": {"cell": {"a": 11.88, "b": 21.009, "c": 5.822}, "sites": [["Ba", "8c", 0.1234, 0.3362, 0], ["Ba", "8c", 0.1313, 0.1559, 0.007], ["In", "8c", 0.1061, 0.4523, 0.5023], ["In", "8c", 0.124, 0.2471, 0.5014], ["In", "8c", 0.1284, 0.0368, 0.5635], ["O", "4a", 0, 0, 0.2895], ["O", "8c", 0.0035, 0.2404, 0.7581], ["O", "8c", 0.0774, 0.4545, 0.8696], ["O", "8c", 0.117, 0.3547, 0.4813], ["O", "8c", 0.1322, 0.1319, 0.4981], ["O", "8c", 0.2195, 0.0351, 0.8968], ["O", "8c", 0.2492, 0.2472, 0.2497]], "relaxed_in": "r²SCAN", "starting_structure": "a calculated one from the Materials Project"}, "ground_state": {"method": "r²SCAN", "program": "dft", "energy_above_hull_meV_per_atom": 32, "magnetic_order": "none"}, "notes_on_the_results": {"notes": ["The values by direction aren't settled, since the mesh of phonons is too coarse for them.", "The conductivity would be 10% higher without four-phonon scattering, and unchanged in the relaxation-time approximation.", "Our own correction for the longest sound waves, which phono3py's mesh samples poorly, gives 7% of the conductivity.", "The grains' walls are taken to scatter every phonon. The conductivity in grains includes 0.62 W/(m K) of tunnelling, which was calculated again with the walls' scattering added to the modes' widths.", "Tunnelling isn't calculated again for the mean values without four-phonon scattering and with one isotope of each element, but is held at 0.62 W/(m K).", "By the fitted force constants, the lowest optical mode at Γ is 53 cm⁻¹, with 65% of its kinetic energy on Ba (48% on Ba2 and 17% on Ba1) and 29% on In (28% on In2); and the lowest mode of the waves that double the cell, at the zone-boundary point q = (0, 0, 1) ≡ (0, 1, 0), is 36 cm⁻¹, moving the atoms mostly along a, with 67% of its kinetic energy on Ba (45% on Ba2 and 22% on Ba1) and 25% on In (23% on In2). Under 40 cm⁻¹ the fit can be off by tens of cm⁻¹, and can hide a weak instability. A mode can be low because its atoms are heavy, so these shares needn't show which atom is held most loosely.", "At 300 K its phonons are strongly damped. Heat then also shifts their frequencies, which is left out, and can change the value by a third or more.", "A separate calculation of its harmonic spectrum, by frozen waves, found no imaginary mode at its own wavevectors."]}, "run_times": {"this_property": ["Drawing of randomly displaced supercells: 5 s on 4 vCPUs (AMD EPYC).", "r²SCAN single point, 41 runs: from 54 s (138 atoms, 4 k-points) to 11 min (230 atoms, 2 k-points) on 4 vCPUs, summing to 1.9 h.", "r²SCAN single point, 23 runs: from 30 s (230 atoms, 2 k-points) to 2.4 min (230 atoms, 2×2×2 k-mesh) on 16 vCPUs, summing to 28 min.", "r²SCAN single point, 10 runs (230 atoms): from 3 s (2 k-points) to 4 s (4 k-points) on one H100 GPU, summing to 39 s.", "r²SCAN DFPT permittivity and Born charges with their ground state (46 atoms, 40 k-points, 80-point k-mesh for the density and further k-points of its own for the field's response): 12 min on 16 vCPUs (AMD EPYC).", "phono3py and FourPhonon, phonon Boltzmann transport with three-phonon scattering and randomly sampled four-phonon processes, after a fit of force constants to given forces (46 atoms, 90 three-phonon q-points): 27 min on 16 vCPUs (AMD EPYC).", "Together these used 25 vCPU-hours and 39 s of an H100."]}}